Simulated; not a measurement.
{"property": "adsorption energy", "adsorbate": "AlMe3", "adsorbate_name": "trimethylaluminium", "adsorbate_formula": "C3H9Al", "surface": "bare β-Mo₂N(001)", "series": ["Adsorption of the methylaluminium chlorides on bare β-Mo₂N(001), changing the number of Cl", "Adsorption of compounds of Al on bare β-Mo₂N(001), changing the ligands", "Adsorption of the compounds MMe3 on bare β-Mo₂N(001), changing the central atom M", "Adsorption of AlMe3 on the bare (100) faces of cubic nitrides and carbides, changing the compound"], "definition": "The energy of the slab with one adsorbate, less those of the relaxed clean slab and the free adsorbate, so that a negative one means binding. It has no zero-point, thermal or spin–orbit term.", "method": "Plane-wave PAW DFT, with a dipole correction and Gaussian smearing of 0.2 eV, extrapolated to none. r²SCAN+rVV10 relaxed the slabs at a cutoff of 570 eV with a shifted 2×2 mesh, and their energies are single points with a Γ-centred 3×3 mesh. rev-vdW-DF2 and vdW-DF2 each relaxed the lowest structure and its references again, with no search of its own (so a looser form may be lower in it) and with the slab scaled to its own lattice, at 510 eV (570 for vdW-DF2). The free adsorbate is in a box, at Γ with 0.01 eV of smearing, relaxed from a conformer that the learned potential OrbMol chose. The DFT code's cutoffs are the middle of a smooth edge, and its single points have its search for lower electronic states. The slab's runs have no spin, though r²SCAN+rVV10 would lower the clean one's free energy at this smearing by 0.04 eV by making it magnetic, which is probably an artefact.", "slab": "The slab was cut from the bulk crystal, with 4 atomic layers. The lowest 2 are held at the bulk's places. The best arrangements from annealing with the learned potential PET-MAD-S were at most 0.01 eV lower in DFT. Its cell has 64 Mo and 32 N, and one adsorbate on one side, which is 0.69 per nm².", "search": "The learned potential PET-MAD with D3 and another learned potential proposed poses from 240 starts and 48 further moves. DFT took a few steps in 10 trials, and went on to relax 4. The search was for the whole molecule, and didn't look for its reactions, whose products may lie much lower. Starts were put in contact, so a barrier may lie between the gas and a structure here.", "known_errors": "Against 5 measured energies of small molecules on RuO₂, IrO₂ and TiN, r²SCAN+rVV10 failed our check. It missed them by 0.47 eV on average (41% of their mean), mostly binding too strongly. The other methods' errors in the energies were 31% in rev-vdW-DF2, 17% in vdW-DF2 and 36% in RPBE. None of those adsorbates had Al. Against the RPA on its own structures, on Cu, Ru, Mo and TiN, r²SCAN+rVV10 bound molecules more strongly by 0.42 eV on average (44%, in 38 cases), and atoms and radicals by 0.45 eV (12%, in 17). rev-vdW-DF2 did so by 21% and 13%. In 70 random cases, two searches that were at least as thorough as this one differed by over 0.05 eV in five (by up to 1.2 eV, or about 50%), and in a sixth only one of them found a minimum with the molecule whole. So a lower structure is missed in a few per cent or more. In 25 cases, 1.3 to 2 times the area moved the energy by 0.02 eV on average (1%), and 0.19 at most. On ten metallic faces two more held layers moved CO's and O's energies by 0.06 eV on average (2%), and by 0.13 at most.", "notes": ["The energies count from a single molecule, but its vapour can be largely dimers or larger clusters, from which it would bind less strongly.", "The energies here count from a higher, metastable form."], "adsorption_energy_eV": {"r²SCAN+rVV10": -2.65, "rev-vdW-DF2": -2.3, "vdW-DF2": -1.26}, "agreement": "The 3 functionals agree on the sign. They span 1.39 eV, or 52% of r²SCAN+rVV10's value.", "the_same_from_half_of_Al2Me6_eV": {"r²SCAN+rVV10": -2.09, "rev-vdW-DF2": -1.85, "vdW-DF2": -1.04}, "log10_of_the_desorption_rate_per_s": {"about": "Only an estimate, which takes the binding energy for the barrier. Its prefactor of 1e16 per second is assumed, and could be off by two or three powers of ten. Each 0.1 eV of error in the energy is about another, and r²SCAN+rVV10 mostly binds too strongly, so the true rate is probably higher, and may lie outside the range. A reaction may come first.", "150 °C": {"r²SCAN+rVV10": -16, "range_over_the_functionals": [-16, 1]}, "300 °C": {"r²SCAN+rVV10": -7, "range_over_the_functionals": [-7, 5]}}, "in_r²SCAN+rVV10": {"geometry": {"about": "A bond here is a distance within 0.4 Å of the sum of two covalent radii, or 0.3 Å with H.", "binding": "Its Al is bonded to 3 Mo of the surface; 3 of its C are each bonded to 1 Mo of the surface.", "bonds_to_the_surface": {"adsorbate Al (which had bonds to 3 C) to surface Mo (which had 2 N among its neighbours)": {"ang": [2.59], "bond_index_ICOBI": [0.28]}, "adsorbate Al (which had bonds to 3 C) to surface Mo (which had 3 N among its neighbours)": {"ang": [2.73, 2.74], "bond_index_ICOBI": [0.23, 0.23]}, "adsorbate C (which had bonds to 1 Al and 3 H) to surface Mo (which had 2 N among its neighbours)": {"ang": [2.38], "bond_index_ICOBI": [0.38]}, "adsorbate C (which had bonds to 1 Al and 3 H) to surface Mo (which had 3 N among its neighbours)": {"ang": [2.6, 2.61], "bond_index_ICOBI": [0.18, 0.17]}}, "height_of_its_lowest_Al_over_the_outermost_Mo_and_N_ang": 1.67, "its_most_changed_bonds_free_and_adsorbed_ang": {"Al–C": [[1.953, 2.143], [1.953, 2.014], [1.953, 2.013]], "C–H": [[1.095, 1.114], [1.095, 1.114], [1.095, 1.106], [1.095, 1.091]]}, "angles_free_and_adsorbed_deg": {"at its bonded Al": [[120.0, 120.0, 120.0], [101.3, 101.6, 118.5]]}, "largest_move_in_the_slab_but_for_H_ang": {"N": 0.13}, "shortest_distance_to_its_periodic_images_ang": 7.08}, "parts_of_the_energy_eV": {"straining_the_slab": 0.34, "straining_the_adsorbate": 1.44, "joining_the_two_in_those_shapes": -4.42}, "rVV10's_term_within_the_whole_eV": -0.6, "bader_charges_e": {"net_on_the_adsorbate's_atoms": -0.06, "at_its_closest_bonds_before_and_after": {"adsorbate Al (which had bonds to 3 C)": [2.35, 2.14], "surface Mo (which had 2 N among its neighbours)": [0.62, 0.55], "adsorbate C (which had bonds to 1 Al and 3 H)": [-0.75, -0.62], "surface Mo (which had 3 N among its neighbours)": [0.94, 0.86]}}, "dipole_of_the_free_adsorbate_debye": 0.0, "work_function_clean_and_covered_eV": [3.79, 3.51], "d_band_centre_of_the_clean_site_from_the_fermi_level_eV": {"Mo": -0.34}, "other_relaxed_structures": [{"binding": "Its Al is bonded to 1 N of the surface; 1 of its C is bonded to 1 Mo of the surface.", "closest_bonds": ["adsorbate Al (which had bonds to 3 C) to surface N (which had bonds to 5 Mo), 1.90 Å", "adsorbate C (which had bonds to 1 Al and 3 H) to surface Mo (which had 2 N among its neighbours), 2.50 Å"], "energy_from_the_same_zero_eV": -2.26}], "structure": {"about": "In Å, from the slab's nearest atom, with z along the outward normal.", "cell_ang": [[12.014, 0.0, 0.0], [0.0, 12.014, 0.0], [0.0, 0.0, 27.0]], "adsorbate": ["Al -1.17 1.74 1.76", "C -2.83 2.52 2.58", "H -3.58 3.18 2.08", "H -2.48 3.16 3.39", "H -3.44 1.71 2.98", "C -0.39 0.07 2.58", "H 0.27 -0.67 2.07", "H -1.19 -0.53 2.99", "H 0.25 0.43 3.39", "C 0.29 3.21 2.28", "H 1.37 3.04 2.37", "H 0.08 4.28 2.39", "H -0.10 2.78 3.22"], "nearest_atoms_of_the_slab": ["Mo 0.00 0.00 0.00", "Mo -2.91 2.91 0.00", "Mo 0.11 3.02 -0.09", "N -1.45 -1.57 0.18", "N -4.48 1.46 0.18", "N -1.43 4.56 0.14", "N 1.65 1.48 0.14", "Mo 3.16 3.03 -0.07", "Mo 0.12 6.07 -0.07", "Mo -2.95 -0.04 -0.15", "Mo 0.08 -3.02 -0.16", "Mo -5.93 2.99 -0.16", "Mo -1.42 1.49 -1.81", "Mo 3.10 0.00 -0.16", "Mo -2.91 6.01 -0.16"]}}, "as_the_other_functionals_relaxed_it": {"rev-vdW-DF2": {"lattice_longer_by_percent": 0.3, "bond_from_its_Al_to_Mo_ang": 2.59}, "vdW-DF2": {"lattice_longer_by_percent": 2.9, "binding": "Its Al is bonded to 3 Mo of the surface; 1 of its C is bonded to 1 Mo of the surface.", "bond_from_its_Al_to_Mo_ang": 2.67}}, "orbital_levels_from_the_vacuum_eV": {"about": "An empty level within 1.2 eV of the vacuum is left out.", "r²SCAN+rVV10": {"free_adsorbate": {"highest_filled": -6.51}}}, "runs_below": "They are those on the slab with its adsorbate, and any that ran out of memory. The references' had like inputs, and are left out with their warnings. The first steps were stopped after six on purpose, which the DFT code can call a failure.", "run_times": ["relaxations with a learned potential, and not DFT (109 atoms): 18 s on one shared H100.", "search for poses with the learned potential PET-MAD-S 1.6.0 and D3 (109 atoms): 1,265 s on 16 vCPUs (AMD EPYC).", "r²SCAN+rVV10 first steps from several poses in the DFT code, 3 runs (109 atoms): 852 to 1,694 s each on 8 vCPUs (AMD EPYC).", "r²SCAN+rVV10 relaxation, 4 runs (109 atoms): 180 to 884 s each on 8 vCPUs (AMD EPYC).", "r²SCAN+rVV10 single point, 3 runs (109 atoms): 404 to 862 s each on 16 vCPUs (AMD EPYC, Intel Xeon).", "rev-vdW-DF2 relaxation (109 atoms): 271 s on 8 vCPUs (AMD EPYC).", "rev-vdW-DF2 single point (109 atoms): 227 s on 16 vCPUs (AMD EPYC).", "vdW-DF2 relaxation (109 atoms): 512 s on 8 vCPUs (AMD EPYC).", "vdW-DF2 single point (109 atoms): 256 s on 16 vCPUs (Intel Xeon).", "run in the DFT code that needed more memory: 50 s on 8 vCPUs (AMD EPYC)."]}